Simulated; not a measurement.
{"formula": "Yb2MgSi2", "space_group": "P4/mbm", "property": "surface energy and work function", "of": {"face": "(1 1 0)", "terminations": ["2 Mg, with Yb at 0.75 Å beneath it as cut", "Yb, with Si at 0.60 Å beneath it as cut"]}, "method": {"name": "r²SCAN on a slab", "program": "dft", "known_error": "In our r²SCAN tests on four faces of Fe and Ni, work functions were 0.25 to 1.0 eV too low, and Fe's mean surface energy matched measurement; other magnets' are untested."}, "notes": ["The slab was started in the crystal's magnetic order, and no other was tried at the face.", "Its f electrons can settle in other orbitals than the crystal's, which isn't checked directly. In our tests that moved a metal's surface energy by about 0.1 J/m², and made an oxide's far too high.", "The surface stress is rough: in our test on one face of a metal, it went from 0.8 to 1.9 N/m with the mesh and the thickness.", "The moments are sizes, for each element's outermost atoms, however deep those lie. Each is within a sphere whose radius is about 0.4 of its atom's shortest bond, so a change in that bond at the face changes the value by that alone.", "The cut breaks 18.6 Yb–Mg (3.39 Å), 9.3 Mg–Si (2.86 Å) and 9.3 Yb–Si (2.98 Å) bonds per nm², for the two new faces together.", "The slab's two sides differ, so its energy and stress are their means, and any pair of numbers is in the order of the terminations.", "The slab is bare and stoichiometric. A learned potential (PET-OMat) chose its cut and starting positions, from which r²SCAN relaxed it, with its middle held. A reconstruction may have been missed, and no other thickness was tried.", "The values leave out spin–orbit coupling.", "The remaining notes are on the crystal's structure and ground state.", "r²SCAN binds trivalent Yb too weakly, by about 0.6 eV for each Yb atom beyond its usual error, and divalent YbCl₂ by 0.4, in our tests against measurement. It also puts Yb's filled 4f levels too high, which narrows the gap of a compound of divalent Yb or closes it."], "caution": "The crystal's structure or ground state is in some doubt; see the notes after the results.", "structure": {"cell": {"a": 7.148, "c": 4.251}, "sites": [["Yb", "4g", 0.1761, 0.6761, 0], ["Mg", "2b", 0, 0, 0.5], ["Si", "4h", 0.383, 0.883, 0.5]], "relaxed_in": "r²SCAN", "starting_structure": "a calculated one from the Materials Project", "slab": {"atoms": 30, "thickness_A": 15.2, "surface_cell": {"a": 4.25, "b": 10.11, "gamma": 90.0}}}, "values": {"mean_surface_energy_J_per_m2": 1.23, "work_function_eV": [3.55, 2.71], "mean_tensile_surface_stress_averaged_over_directions_N_per_m": 0.4, "outer_atoms_move_out_from_slab_middle_A": [{"Mg": -0.11}, {"Yb": -0.18}], "moment_within_spheres_of_topmost_atoms_μB": [{"Yb": 0.05}, {"Yb": 0.01}], "their_moment_within_spheres_in_the_crystal_μB": [{"Yb": 0.32}, {"Yb": 0.32}]}, "ground_state": {"method": "r²SCAN", "program": "dft", "energy_above_hull_meV_per_atom": 17, "magnetic_order": "antiferromagnetic"}, "notes_on_the_results": {"notes": ["Another cut of this face gives 1.22 J/m².", "The remaining notes are on the crystal's structure and ground state.", "DFT often gives a metal weak moments that the real one lacks, so this one's may not be real.", "Spin–orbit coupling takes the ground state's density of states at the Fermi level from 1.47 to 2.13 per eV per atom. So large a change may come from a sharp peak, and is then unreliable.", "Spin–orbit coupling takes the ground state's largest spin moment from 0.32 to 0.21 μB."]}, "run_times": {"this_property": ["The learned potential PET-OMat, first guess at the structure, which DFT may not use (10 atoms): 8 s on 4 vCPUs (Intel Xeon).", "The learned potential PET-OMat, screening and relaxations of candidate slabs, 3 runs (at most 96 atoms): from 39 s (1 face) to 1.8 min (12 faces) on 16 vCPUs (AMD EPYC), summing to 3.1 min.", "r²SCAN relaxation in a fixed cell, 5 runs (spin-polarised, cell with vacuum): from 3.7 min (20 atoms, 54 k-points, 5 steps) to 12 min (40 atoms, 27 k-points, 6 steps) on 16 vCPUs (Intel Xeon), summing to 41 min.", "r²SCAN single point, 9 runs (spin-polarised): from 74 s (10 atoms, 1,040 k-points) to 30 min (30 atoms, 78 k-points, cell with vacuum) on 16 vCPUs, summing to 77 min.", "Together these used 32 vCPU-hours.", "These runs were for 5 cuts of its faces together."]}}